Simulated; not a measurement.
{"property": "core-level binding energies and their shifts (XPS)", "surface": "hydroxylated hexagonal La₂O₃(0001), with 10.0 OH per nm²", "species": "What this step leaves on the surface.", "step": "First ligand exchange, on hydroxylated hexagonal La₂O₃(0001), with 10.0 OH per nm²: TiCl₄ binds at O–H and loses Cl as HCl", "equation": "O–H* + TiCl₄ → O–TiCl₃* + HCl", "notation": "A star marks what is bound to the surface.", "molecules": ["TiCl₄, titanium tetrachloride", "HCl, hydrogen chloride"], "structure_from": "r²SCAN+rVV10 in our DFT code relaxed it, after a search with a learned potential. In that functional the step's energy is -2.40 eV, where a negative one is downhill. That doesn't show that the step occurs, and the product may have lower forms.", "series": ["Core levels after a step on several surfaces: TiCl₄ binds at X–H and loses Cl as HCl, changing the surface", "Core levels after a step on hydroxylated hexagonal La₂O₃(0001), with 10.0 OH per nm²: MCl₄ binds at O–H and loses Cl as HCl, changing the central atom M", "Core levels after a step on hydroxylated hexagonal La₂O₃(0001), with 10.0 OH per nm²: TiL₄ binds at O–H and loses L as HL, changing the ligand L"], "slab": "The slab was cut from the bulk crystal, with 2 layers of five planes, of which the lowest is held. Water was split on it, at places that were sought with the learned potential PET-MAD and ranked in r²SCAN+rVV10. Its top layer is an oxyhydroxide, with one OH in twelve buried. Its back is bare and relaxed. Here its cell has 60 O, 36 La, 11 H, Ti and 3 Cl in all, on 1.20 nm², which makes 0.83 of the added species per nm². The ending has many forms. This is the lowest that a search found in this cell, and an adsorbate may bring about a lower one. The clean face is metastable, as a rearranged form of a slab of 108 atoms lies about 0.2 eV lower in r²SCAN+rVV10.", "definition": "A binding energy is the energy that takes one electron out of that atom's core shell, with the other electrons relaxed and the nuclei held, as in the main line of an X-ray photoelectron spectrum (XPS). It counts from the clean face's vacuum level, with the substrate's own lines held where they are on the clean face, as spectra are aligned in practice. A measured spectrum counts from the sample's Fermi level, and so lies several eV lower, so it's the distances between the lines here, the substrate's included, that compare with one. A shift is this line less the other, so that a positive one is a higher binding energy. Its initial-state part is the change in the depth of the shell's Kohn–Sham level without a hole, and its final-state part is the rest, which is negative where the hole is better screened. Satellites, multiplets and vibrations are left out.", "method": "Plane-wave PAW DFT in VASP 6.6.1, in r²SCAN, HSE06 and PBEsol, all on that one structure, with a cutoff of 450 eV, real-space projectors, Gaussian smearing of 0.05 eV, the Γ point, and the Coulomb kernel cut off across the vacuum. The PAW files are O, La, H, Ti_sv and Cl_GW. Each energy is the difference of two self-consistent total energies, with and without the hole (ΔSCF). The hole is spherical and has no spin, and the rest of the core is frozen. The runs have no spin. The electron leaves the slab. Our own classical correction turns the thin slab, with a hole in every cell, into a thick solid with one hole. It treats the hole as a charge in a layered dielectric (after Komsa and Pasquarello, Phys. Rev. Lett. 110, 095505, 2013), whose permittivity is the slab's own answer to a field in r²SCAN. With a hole the bands' fillings are held, with few or no empty bands, so VASP's warnings of too few bands and of their order are expected. The energy is minimised until a step gains under 3 meV, or for at most 16 steps (twice, if those still gain over 30), in PBEsol from the ground state's orbitals, and then in each other functional from the last one's. That aims at the state which grows out of the ground state, though where the hole pulls an empty level down, electrons can drift into it. Charges are Bader's, from critic2, and count the hole's own. They're only a rough guide to a shift, since a hole makes its atom's basin swell, and the border between two atoms of one element moves easily. So a species' gain of Bader electrons overstates what the hole draws from the slab, most of all where its atom is bonded to the surface. A bond here is a distance within about 0.4 Å of the sum of two covalent radii.", "scale": "The calculation gives only differences, so each functional is made to match one measured line of each element, which no shift depends on: Ti 2p3/2 at 453.8 eV from the Fermi level in titanium (as given by the X-Ray Data Booklet), with HSE06 made to match r²SCAN on TiCl4 gas instead; Cl 2p3/2 at 207.39 eV in HCl gas (as given by Beach, 1985); O 1s at 539.9 eV in H2O gas (as given by Ozaki et al., 2016). ", "known_errors": "Our lab check was on OH, water and small molecules on oxides, half of them on TiO₂. r²SCAN missed 14 measured shifts between two lines of one element in one sample by 0.30 eV on average, or 11% of their mean size (HSE06 by 0.31 eV and PBEsol by 0.29 eV), and by 1.1 at most, and had the right sign in 14 of the 14 of 0.2 eV or more. It missed 4 distances between lines of unlike elements by 0.34 eV on average, or 0.16% (HSE06 by 0.26 eV and PBEsol by 0.53 eV), and by 0.5 at most. That met our own marks. It had no case like this one, with such a species on this sort of substrate, so these values' errors may be larger. A transition metal's own line in a compound is less sure: r²SCAN missed 6 measured shifts of Ti, Cr, Fe and Co between gases by 0.45 eV on average, or 18% (HSE06 by 0.30 eV). The scale of Ti is set in a metallic crystal, and carries over to other materials less well. On such scales r²SCAN's binding energies of gases were off from measurements by -0.1 to +0.1 eV for Sn, -1.2 to -0.3 eV for Ti, -1.1 to -0.3 eV for Cr, +0.3 to +0.4 eV for Fe and +0.2 to +0.9 eV for Co (at most 0.3%), and no other element was tested. A distance between such a line and another element's has that error too, and shifts between like compounds should be surer. On the molecules by which we chose the PAW files, r²SCAN's shifts differed on average from those of all-electron PySCF, whose whole core relaxes, by 0.09 eV for Ti (3%; 3 molecules; 0.10 eV in the final-state part alone), 0.09 eV for Cl (3%; 7 molecules; 0.03 eV in the final-state part alone) and 0.03 eV for O (2%; 8 molecules; 0.05 eV in the final-state part alone). In tests on a few insulators and semiconductors, a line moved by 0.03 eV on average and 0.16 at most with the holes twice as far apart, at the same coverage (21 holes, in PBEsol); by 0.03 eV on average and 0.10 at most with a thicker slab (9 holes, in PBEsol); by 0.01 eV on average and 0.08 at most with a finer k-mesh (15 holes, in PBEsol); by 0.03 eV on average and 0.13 at most with a cutoff of 600 eV and exact projectors (9 holes, in r²SCAN). Between our thin slabs of one compound, the distance of the substrate's own lines from each other varies by up to about 0.4 eV (0.7 in SrTiO₃). No shift of a surface species from a free molecule was checked against measurements, and such a one also has the error of the face's vacuum level. The lines are for this coverage, and include the field of the species in the other cells. In three PBEsol tests outside metals, a quarter of the coverage moved a line by 0.14 to 0.37 eV, or 14 to 27% of the species' change to the vacuum level. A line also depends on its structure: bonds 0.02 Å shorter moved one molecule's Hf 4f by 0.22 eV.", "doubts_on_the_structure": ["Each line's atom is described by its bonds in the structure that was used."], "not_calculated": "La's line, which charge transfer splits in two.", "substrate": {"about": "Its own lines are of a hole on one atom near the clean slab's middle, which is only 6 Å under its outermost atoms, moved by their initial-state shifts to the mean of that element's atoms there.", "doubt": "The energy of the hole in O was slow to settle, so such a line, and the shifts from it, are less sure.", "binding_energy_eV": {"O 1s": {"r²SCAN": 532.08, "HSE06": 532.0, "PBEsol": 532.34}}, "standard_deviation_of_those_atoms'_levels_in_r²SCAN_eV": {"O": 0.11}, "electronic_permittivity_in_the_slab's_middle_in_r²SCAN": 4.2, "change_of_the_vacuum_level_from_the_clean_face's_in_r²SCAN_eV": 1.76}, "lines": [{"line": "Ti 2p3/2", "atom": "Ti1", "which_is": "Ti in Cl3Ti, bonded to 3 Cl, and to 3 O of the surface", "atoms_like_it_with_itself": 1, "bond_lengths_ang": {"Cl": [2.37, 2.39, 2.4], "surface O": [1.77, 2.01, 2.08]}, "height_over_the_clean_face's_outermost_heavy_atom_ang": 0.7, "doubt": "Its energy was slow to settle, as La₂O₃'s is without a hole too, and so is a little less sure.", "binding_energy_eV": {"r²SCAN": 461.15, "HSE06": 461.45, "PBEsol": 460.81}, "shifts": [{"from": "free TiCl4's Ti bonded to 4 Cl", "eV": {"r²SCAN": -3.81, "HSE06": -3.51, "PBEsol": -3.74}, "initial-state_part_in_r²SCAN_eV": -2.27, "final-state_part_in_r²SCAN_eV": -1.54}], "in_r²SCAN": {"bader_charge_without_and_with_the_hole_e": [2.19, 1.93], "species'_gain_of_bader_electrons_with_the_hole": 0.74, "correction_for_the_hole's_images_already_included_eV": 3.07}}, {"line": "Cl 2p3/2", "atom": "Cl2", "which_is": "Cl in Cl3Ti, bonded to Ti, and to La of the surface", "atoms_like_it_with_itself": 2, "bond_lengths_ang": {"Ti": [2.4], "surface La": [3.31]}, "hydrogen_bonds": ["accepted from O, 2.46 Å from the H", "accepted from O, 2.48 Å from the H"], "height_over_the_clean_face's_outermost_heavy_atom_ang": 1.4, "doubt": "Its energy was slow to settle, as La₂O₃'s is without a hole too, and so is a little less sure.", "binding_energy_eV": {"r²SCAN": 202.03, "HSE06": 202.07, "PBEsol": 202.03}, "shifts": [{"from": "free TiCl4's Cl bonded to Ti", "eV": {"r²SCAN": -4.0, "HSE06": -3.99, "PBEsol": -4.0}, "initial-state_part_in_r²SCAN_eV": -3.0, "final-state_part_in_r²SCAN_eV": -1.0}], "in_r²SCAN": {"bader_charge_without_and_with_the_hole_e": [-0.7, 0.02], "species'_gain_of_bader_electrons_with_the_hole": 0.24, "range_of_the_like_atoms'_initial-state_shifts_from_this_one_eV": [0.0, 0.17], "correction_for_the_hole's_images_already_included_eV": 3.22}}, {"line": "Cl 2p3/2", "atom": "Cl3", "which_is": "Cl in Cl3Ti, bonded to Ti", "atoms_like_it_with_itself": 1, "bond_lengths_ang": {"Ti": [2.37]}, "height_over_the_clean_face's_outermost_heavy_atom_ang": 2.6, "doubt": "Its energy was slow to settle, as La₂O₃'s is without a hole too, and so is a little less sure.", "binding_energy_eV": {"r²SCAN": 201.61, "HSE06": 201.65, "PBEsol": 201.63}, "shifts": [{"from": "free TiCl4's Cl bonded to Ti", "eV": {"r²SCAN": -4.41, "HSE06": -4.42, "PBEsol": -4.4}, "initial-state_part_in_r²SCAN_eV": -3.47, "final-state_part_in_r²SCAN_eV": -0.94}], "in_r²SCAN": {"bader_charge_without_and_with_the_hole_e": [-0.69, 0.04], "species'_gain_of_bader_electrons_with_the_hole": 0.26, "correction_for_the_hole's_images_already_included_eV": 3.37}}, {"line": "O 1s", "atom": "O4", "which_is": "surface O bonded to H and 2 La, and to Ti of the species", "atoms_like_it_with_itself": 2, "bond_lengths_ang": {"H": [0.97], "La": [2.51, 2.97], "species Ti": [2.01]}, "height_over_the_clean_face's_outermost_heavy_atom_ang": 0.0, "doubt": "Its energy was slow to settle, as La₂O₃'s is without a hole too, and so is a little less sure.", "binding_energy_eV": {"r²SCAN": 534.75, "HSE06": 534.73, "PBEsol": 534.71}, "shifts": [{"from": "the substrate's own line", "eV": {"r²SCAN": 2.67, "HSE06": 2.73, "PBEsol": 2.37}, "initial-state_part_in_r²SCAN_eV": 1.65, "final-state_part_in_r²SCAN_eV": 1.02}], "in_r²SCAN": {"bader_charge_without_and_with_the_hole_e": [-1.3, -0.83], "range_of_the_like_atoms'_initial-state_shifts_from_this_one_eV": [0.0, 0.13], "correction_for_the_hole's_images_already_included_eV": 3.08}}, {"line": "O 1s", "atom": "O5", "which_is": "surface O bonded to 3 La, and to Ti of the species", "atoms_like_it_with_itself": 1, "bond_lengths_ang": {"La": [2.51, 2.51, 2.6], "species Ti": [1.77]}, "height_over_the_clean_face's_outermost_heavy_atom_ang": -1.0, "doubt": "Its energy was slow to settle, as La₂O₃'s is without a hole too, and so is a little less sure.", "binding_energy_eV": {"r²SCAN": 533.53, "HSE06": 533.54, "PBEsol": 533.66}, "shifts": [{"from": "the substrate's own line", "eV": {"r²SCAN": 1.44, "HSE06": 1.53, "PBEsol": 1.32}, "initial-state_part_in_r²SCAN_eV": 1.32, "final-state_part_in_r²SCAN_eV": 0.12}], "in_r²SCAN": {"bader_charge_without_and_with_the_hole_e": [-1.17, -0.76], "correction_for_the_hole's_images_already_included_eV": 3.07}}], "agreement_of_the_functionals": {"shifts_whose_sign_they_agree_on": 5, "shifts_whose_sign_they_disagree_on": 0, "their_mean_span": "0.18 eV, or 5% of the shifts' mean size"}, "clean_face's_top_atoms'_binding_energies_in_r²SCAN_eV": ["O bonded to H and 2 La, 0.0 Å deep: 534.17", "O bonded to H and 3 La, 0.3 Å deep: 534.66", "O bonded to 4 La, 2.4 Å deep: 532.16", "O bonded to 6 La, 3.3 Å deep: 531.82", "O bonded to 5 La, 3.2 Å deep: 531.90"], "structure": {"about": "In Å, with z along the outward normal. The atoms with lines are numbered, and the rest of the species and the slab's nearest atoms follow.", "cell_ang": [[11.786, 0.0, 0.0], [-5.893, 10.207, 0.0], [0.0, 0.0, 25.0]], "atoms": ["Ti1 0.00 0.00 0.00", "Cl2 -2.16 -0.79 0.71", "Cl3 1.25 -0.78 1.86", "O4 1.76 0.68 -0.69", "O5 -0.51 0.29 -1.67", "Cl -0.58 2.22 0.67", "H 2.50 0.55 -0.06", "O 0.33 -1.92 -0.73", "H 0.82 -2.33 0.00", "H -3.84 0.44 -0.59", "H -4.06 -2.11 -0.18", "La -0.41 2.68 -2.45", "La -2.45 -1.01 -2.57", "La 1.59 -0.82 -2.70", "H -0.38 4.66 -0.03", "H 1.63 3.42 -0.55", "H 3.39 -1.70 -0.13", "La 3.52 2.21 -2.53", "O 4.74 1.06 -0.79", "O 1.84 3.61 -1.47", "O -0.49 -1.74 -3.98", "O -2.28 1.02 -4.10", "O 1.33 1.56 -3.86", "O -0.47 4.99 -0.93", "O 3.59 -1.94 -1.04", "O -4.39 -2.25 -1.08", "O -4.09 0.62 -1.51", "O 3.69 -0.10 -3.30", "H 5.10 1.28 0.07"]}, "run_times": ["the ground state of a slab in VASP, in PBEsol and then r²SCAN and then HSE06, with its answer to a field (111 atoms): 6,343 s on 16 vCPUs (Intel Xeon).", "a core hole of a slab in VASP, in PBEsol and then r²SCAN and then HSE06, 5 runs (111 atoms): 2,045 to 3,299 s each on 16 vCPUs (AMD EPYC, Intel Xeon)."]}